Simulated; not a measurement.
{"material": "amorphous Ga₀.₉Zn₀.₁O₁.₄₅ on Si", "family": "amorphous insulators on silicon, germanium and other cubic channels", "design": {"channel": "Si", "host": "Ga", "guest": "Zn", "share": 0.1, "nitrogen": 0}, "what": "band alignment of amorphous Ga₀.₉Zn₀.₁O₁.₄₅ and Si(001), as the mean of 10 stacks", "method": "A stack is periodic, with two abrupt interfaces on Si(001), and has no native oxide, interlayer, hydrogen or fixed charge. The insulator has just enough extra anions to take the electrons of the faces' cut bonds. The insulator was melted and quenched between the faces by the learned potential PET-MAD, with every mass set to 25 u, under restraints that keep the channel whole, its back bonds free of anions, the anions apart and the film unpolarised. Then r²SCAN relaxed it for up to about eight steps at one k-point, with the channel's inner planes held, and lined up the two sides by the potentials at their atoms. The insulator's edges are medians over 6 cells of the glass alone, which PET-MAD quenched and r²SCAN relaxed. They are from PBE0 with 1/ε∞ of exact exchange, in one snapshot of PET-MAD's zero-point and 300 K vibrations. The channel's edges are HSE06's at r²SCAN's lattice, with the valence edge raised as spin–orbit coupling raises r²SCAN's. The code is our DFT code, but for the channel's lattice and spin–orbit shift and the glass's ε∞, which are VASP's. The optical permittivity is from r²SCAN in VASP.", "check_against_measurements": {"summary": "This method failed its check, against internal photoemission from one group on 12 channels and photoemission from seven groups on silicon. Between channels, a change in the insulator's conduction edge over the channel's valence edge was 0.68 eV off (root mean square), where 0.5 was allowed and predicting no change gives 0.70. A change of insulator was 0.69 eV off for electrons, against 0.64, and 0.87 for holes, against 0.92. Without silica, both were about twice as far off as predicting no change. Against internal photoemission, the conduction edges of insulators other than silica lay 0.5 eV too low on silicon, on average, and 0.5 eV too high on germanium. Barriers for holes were 0.7 eV too high on average, and Al₂O₃'s and HfO₂'s on silicon 0.9 to 2.3 eV too high. Nine of the alloy channels weren't compared, SiGe among them. The channel's gap, which the barrier for electrons subtracts, is unchecked, as are the density, the permittivity and the bonds.", "properties": {}}, "caveats": ["The potential feels no long-range field, and it sets where the ions near the interface end up, and so the interface's dipole. Melting eight pairs again in r²SCAN moved their mean barriers by up to 0.7 eV, and the standard errors leave that out.", "A stack has a gap if r²SCAN gives it over 0.3 eV at its one k-point. The others are averaged in, and the mean is unsound if they are the majority.", "By our own rule, a cell is partly crystallised if its cations' strongest Bragg peak is over half a perfect crystal's. Glassy ones have 0.15 to 0.4 of it, and some lie between.", "The hybrid's gaps of these glasses can miss those of real films by about 2 eV either way. Silica's is 9.9 eV against a measured 8.9 (Afanas'ev and Stesmans, 2000)."], "percent_of_stacks_with_a_gap": 20.0, "channel_gap_ev": 1.117, "values": {"electron_barrier_ev": null, "hole_barrier_ev": null, "insulator_gap_ev": 4.538, "density_g_cm3": 5.151, "optical_permittivity": 3.522}, "standard_errors_of_sampling": {"electron_barrier_ev": 0.057, "hole_barrier_ev": 0.061, "insulator_gap_ev": 0.032, "density_g_cm3": 0.034, "optical_permittivity": 0.019}, "standard_deviation_between_stacks_ev": 0.16, "with_the_glass_edges_from": {"r2scan": {"electron_barrier_ev": null, "hole_barrier_ev": null}, "hse06": {"electron_barrier_ev": null, "hole_barrier_ev": null}, "dielectric_dependent_pbe0_at_rest": {"electron_barrier_ev": null, "hole_barrier_ev": null}}, "partly_crystallised_but_counted_with_the_rest": {"stacks": "0 of 10", "cells_of_the_glass": "0 of 6"}, "definitions": "The barrier for holes is the channel's valence edge less the insulator's, and that for electrons is the insulator's conduction edge less the channel's. By our own rule, the glass's valence edge passes over one filled level for every 20 anions, which in oxides usually puts it 0.2 to 0.7 eV under the highest, and with nitrogen can put it further. Its conduction edge passes over up to as many empty levels that are spread over fewer than ten atoms.", "notes_on_the_results": {"why_null": "Most of this design's stacks have no gap, so charge can cross their interfaces and pin the line-up. The mean barriers are left null, as are those of each stack with no gap."}, "run_times": ["r²SCAN and HSE06 on the channel's crystal in our DFT code (8 atoms): 26 s on 16 vCPUs (Intel Xeon).", "melt, quench and vibrations of the glass with PET-MAD, 6 runs (125 atoms): 3,439 to 6,053 s each on 4 vCPUs (AMD EPYC).", "r²SCAN relaxation of the glass in our DFT code, 6 runs (125 atoms): 181 to 2,548 s each on 16 vCPUs (AMD EPYC, Intel Xeon).", "levels of the glass in our DFT code, once with HSE06 and twice with dielectric-dependent PBE0, 6 runs (125 atoms): 420 to 865 s each on 16 vCPUs (AMD EPYC, Intel Xeon).", "melt and quench of the insulator on the channel with PET-MAD, 10 runs (241 atoms): 1,138 to 1,603 s each on 16 vCPUs (AMD EPYC).", "r²SCAN relaxation of the stack in our DFT code, 10 runs (241 atoms): 120 to 418 s each on 16 vCPUs (AMD EPYC, Intel Xeon)."]}